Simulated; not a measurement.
{"material": "amorphous Ge₀.₉Mg₀.₁O₁.₉ on Ga₂AsP", "family": "amorphous insulators on silicon, germanium and other cubic channels", "design": {"channel": "Ga2AsP", "host": "Ge", "guest": "Mg", "share": 0.1, "nitrogen": 0}, "what": "band alignment of amorphous Ge₀.₉Mg₀.₁O₁.₉ and Ga₂AsP(001), as the mean of 10 stacks", "method": "A stack is periodic, with two abrupt interfaces on Ga₂AsP(001), and has no native oxide, interlayer, hydrogen or fixed charge. Both of the channel's faces end in Ga. The insulator has just enough extra anions to take the electrons of the faces' cut bonds. The channel is an unstrained, ordered cell of eight atoms, and not a random alloy. The insulator was melted and quenched between the faces by the learned potential PET-MAD, with every mass set to 25 u, under restraints that keep the channel whole, its back bonds free of anions, the anions apart and the film unpolarised. Then r²SCAN relaxed it for up to about eight steps at one k-point, with the channel's inner planes held, and lined up the two sides by the potentials at their atoms. The insulator's edges are medians over 6 cells of the glass alone, which PET-MAD quenched and r²SCAN relaxed. They are from PBE0 with 1/ε∞ of exact exchange, in one snapshot of PET-MAD's zero-point and 300 K vibrations. The channel's edges are HSE06's at r²SCAN's lattice, with the valence edge raised as spin–orbit coupling raises r²SCAN's. The code is our DFT code, but for the channel's lattice and spin–orbit shift and the glass's ε∞, which are VASP's. The optical permittivity is from r²SCAN in VASP.", "check_against_measurements": {"summary": "This method failed its check, against internal photoemission from one group on 12 channels and photoemission from seven groups on silicon. Between channels, a change in the insulator's conduction edge over the channel's valence edge was 0.68 eV off (root mean square), where 0.5 was allowed and predicting no change gives 0.70. A change of insulator was 0.69 eV off for electrons, against 0.64, and 0.87 for holes, against 0.92. Without silica, both were about twice as far off as predicting no change. Against internal photoemission, the conduction edges of insulators other than silica lay 0.5 eV too low on silicon, on average, and 0.5 eV too high on germanium. Barriers for holes were 0.7 eV too high on average, and Al₂O₃'s and HfO₂'s on silicon 0.9 to 2.3 eV too high. Nine of the alloy channels weren't compared, SiGe among them. The channel's gap, which the barrier for electrons subtracts, is unchecked, as are the density, the permittivity and the bonds.", "properties": {}}, "caveats": ["The potential feels no long-range field, and it sets where the ions near the interface end up, and so the interface's dipole. Melting eight pairs again in r²SCAN moved their mean barriers by up to 0.7 eV, and the standard errors leave that out.", "A stack has a gap if r²SCAN gives it over 0.3 eV at its one k-point. The others are averaged in, and the mean is unsound if they are the majority.", "By our own rule, a cell is partly crystallised if its cations' strongest Bragg peak is over half a perfect crystal's. Glassy ones have 0.15 to 0.4 of it, and some lie between.", "The hybrid's gaps of these glasses can miss those of real films by about 2 eV either way. Silica's is 9.9 eV against a measured 8.9 (Afanas'ev and Stesmans, 2000)."], "percent_of_stacks_with_a_gap": 100.0, "channel_gap_ev": 1.815, "values": {"electron_barrier_ev": -0.108, "hole_barrier_ev": 4.573, "insulator_gap_ev": 6.28, "density_g_cm3": 3.625, "optical_permittivity": 2.643}, "standard_errors_of_sampling": {"electron_barrier_ev": 0.115, "hole_barrier_ev": 0.148, "insulator_gap_ev": 0.172, "density_g_cm3": 0.044, "optical_permittivity": 0.023}, "standard_deviation_between_stacks_ev": 0.288, "with_the_glass_edges_from": {"r2scan": {"electron_barrier_ev": -1.099, "hole_barrier_ev": 2.502}, "hse06": {"electron_barrier_ev": -0.734, "hole_barrier_ev": 3.326}, "dielectric_dependent_pbe0_at_rest": {"electron_barrier_ev": 0.079, "hole_barrier_ev": 4.65}}, "partly_crystallised_but_counted_with_the_rest": {"stacks": "0 of 10", "cells_of_the_glass": "0 of 6"}, "definitions": "The barrier for holes is the channel's valence edge less the insulator's, and that for electrons is the insulator's conduction edge less the channel's. By our own rule, the glass's valence edge passes over one filled level for every 20 anions, which in oxides usually puts it 0.2 to 0.7 eV under the highest, and with nitrogen can put it further. Its conduction edge passes over up to as many empty levels that are spread over fewer than ten atoms.", "run_times": ["r²SCAN and HSE06 on the channel's crystal in our DFT code (8 atoms): 49 s on 16 vCPUs (AMD EPYC).", "melt, quench and vibrations of the glass with PET-MAD, 6 runs (116 atoms): 2,576 to 3,053 s each on 4 vCPUs (AMD EPYC).", "r²SCAN relaxation of the glass in our DFT code, 6 runs (116 atoms): 198 to 528 s each on 16 vCPUs (AMD EPYC, Intel Xeon).", "levels of the glass in our DFT code, once with HSE06 and twice with dielectric-dependent PBE0, 6 runs (116 atoms): 455 to 645 s each on 16 vCPUs (AMD EPYC).", "melt and quench of the insulator on the channel with PET-MAD, 10 runs (239 atoms): 1,155 to 1,737 s each on 16 vCPUs (AMD EPYC).", "r²SCAN relaxation of the stack in our DFT code, 10 runs (239 atoms): 249 to 513 s each on 16 vCPUs (AMD EPYC, Intel Xeon)."]}